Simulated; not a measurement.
{"formula": "CaTiVO5", "space_group": "C2/c", "property": "Bader charges", "method": {"name": "r²SCAN+U (U = 1.4 eV on Ti and 1 eV on V), with Bader's analysis of the density", "program": "our DFT code", "known_error": "In our tests on over 100 crystals, our DFT code's and VASP's mean charges of an element differed by 0.01 e in the median, and by about 0.3 e at most, in perchlorates, where our DFT code's match a calculation with all the electrons."}, "notes": ["A Bader charge is not an oxidation state: in a salt it's usually smaller, and in an alloy it also counts how the atoms share the space.", "Our own script averages the atoms' charges, and gives any maximum of the density on a bond between two like atoms of a non-metal or metalloid to those atoms.", "The remaining notes are on the crystal's structure and ground state.", "r²SCAN+U can choose the wrong magnetic order, or give one to a crystal that really has none.", "A U can give moments to a compound with one d electron that really has none, as it does the metal SrVO₃, and VO₂, whose ions really pair."], "caution": "The crystal's structure or ground state is in some doubt; see the notes after the results.", "values": {"mean_charges_e": {"Ca": 1.64, "Ti": 2.41, "V": 2.12, "O": -1.23}, "mean_basin_volumes_Å3": {"Ca": 12.2, "Ti": 6.8, "V": 8.3, "O": 14.2}}, "structure": {"cell": {"a": 6.591, "b": 9.026, "c": 7.164, "beta": 112.54}, "sites": [["Ca", "4e", 0, 0.3231, 0.25], ["Ti", "4a", 0, 0, 0], ["V", "4e", 0, 0.6766, 0.25], ["O", "4e", 0, 0.0673, 0.25], ["O", "8f", 0.0999, 0.2045, 0.6036], ["O", "8f", 0.1833, 0.449, 0.9229]], "relaxed_in": "r²SCAN+U (U = 1.4 eV on Ti and 1 eV on V)", "starting_structure": "a calculated one from the Alexandria database"}, "ground_state": {"method": "r²SCAN+U", "program": "our DFT code", "energy_above_hull_meV_per_atom": 62, "magnetic_order": "ferromagnetic", "kind_of_order_is_decided_in_this_method": false}, "notes_on_the_results": {"notes": ["The remaining notes are on the crystal's structure and ground state.", "The magnetic order is undecided, since the lowest states are too close to rank with confidence.", "The gap depends on the order: in r²SCAN+U and on the same k-points, another state, with opposed spins and no net moment, has a gap that is 0.40 eV wider."]}, "run_times": {"this_property": ["Our DFT code, r²SCAN+U single point with Bader charges (16 atoms, 192 k-points, spin-polarised): 29 s on 16 vCPUs (Intel Xeon)."]}}